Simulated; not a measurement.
{"step": "Pt(CH3)2(Cp)* → Pt(CH3)(Cp)* + CH3*", "abbreviations": {"Cp": "cyclopentadienyl, C5H5"}, "face": "Pt(111)", "about": "Part of a network of reactions for the thermal atomic layer deposition of Pt on itself. The slab was cut from the crystal at rev-vdW-DF2's lattice (a = 3.954 Å), and is 6.8 Å thick, with its lowest 50% of atoms held. In rev-vdW-DF2's tests of this slab with Cl, CO and an adatom, a finer k-mesh than the energies' moved an energy of adsorption by up to 0.02 eV (1.5%), a wider cell (where the site was the same) by 0.03 eV (1.7%), and more held layers by 0.04 eV (2.7%), where the percentages are of those energies' mean size.", "method": "Plane-wave PAW DFT in our DFT code. rev-vdW-DF2 made the structures and vibrations, from starts that learned potentials proposed, and r²SCAN+rVV10, optB88-vdW and RPBE are single points on those structures. optB88-vdW is close kin to rev-vdW-DF2, so their agreement shows little, and RPBE has no dispersion, so it binds large fragments too weakly. A star marks what is adsorbed. Each fragment is alone in its cell on a clean face, where a film that grows is crowded and rough. Energies are electronic, with no zero-point energy unless they say so. The slab is Pt76, with its lowest 38 atoms held, in a cell of 1.29 nm² by 25 Å, with a dipole correction. Its k-mesh is 2×2 shifted for structures and 3×3 shifted for energies, which are extrapolated from a Gaussian smearing of 0.2 eV. Each energy had a search for lower electronic states. rev-vdW-DF2's also tested for a magnet, and the other methods have spin only where it found one. Wavenumbers are with the slab held still, so by the reduced mass the stretch of a bond to one of its atoms is too low, by up to about half where that atom is much the lighter. Reactants and products are each at their lowest found, and apart, from runs that aren't among those timed here. Atoms count as bonded within 1.22 times the sum of their covalent radii plus 0.1 Å, and hollows of different stacking aren't told apart.", "search": "The learned potential PET-MAD began 18 scans and 40 guesses with the bonds half made, and refined the lowest, which it also tried at 24 other places. Another learned potential climbed from 32 copies of the lowest tops. DFT tried 3 of the lowest paths, and a lower one may exist. Moves between sites and conformers are taken to be faster than the step. One calculator jumped between all these structures, which is the likely cause of any warning on its trajectory's energy.", "known_errors": ["Against 15 barriers of small molecules on Ru, Rh, Ir and NiAl, derived from measurements (three are those of functionals that match molecular beams, one of them RPBE), the mean absolute error was 0.41 eV (46% of the mean size) in rev-vdW-DF2, 0.50 (55%) in r²SCAN+rVV10, 0.35 (39%) in optB88-vdW and 0.16 (18%) in RPBE. On average rev-vdW-DF2 put the 7 from the gas 0.56 eV (77%) too low, the 5 splittings on the surface 0.29 eV (31%) too low and the 3 recombinations 0.28 eV (22%) too high. In rev-vdW-DF2, 29 differences between them of over 0.2 eV (0.87 on average) were 58% off, and 86% had the right sign. So rev-vdW-DF2 missed our pass mark (0.2 eV and 25%, with differences under 50% off and 85% right in sign). RPBE met it. Trends between faces are barely tested. No measured case had a halogen, a precursor or a large ligand, or was on Mo or a silicide.", "In all 26 whole reactions that were checked against tabulated enthalpies (of metal halides, carbonyls and RuO₄), all four methods put the way from the gaseous precursor to the film too far uphill, by a mean 1.6 to 1.9 eV a molecule (47% to 57% of the mean size). Their spread doesn't show this error, and how it's shared among the steps is unknown.", "A random 162 steps were searched again on PET-MAD alone, about three times as hard and from another seed. In rev-vdW-DF2 its top was over 0.1 eV lower (about 14% of a typical barrier) in 24, and that much higher in 11. Only 10 of the lower ones were converged saddles that lead to the products, and those were at most 0.5 eV lower.", "As a test of the program alone, VASP made r²SCAN+rVV10 single points on the same structures for 1099 steps of smaller fragments without spin. Its barriers differed from our DFT code's by a mean 0.004 eV (0.6% of their mean size), and by at most 0.03."], "outcome": "The top is a saddle that was converged on DFT's forces, with a negative curvature along its mode. DFT relaxations from its two sides gave the structures before and after it. Those could stop at 0.05 eV/Å, so either may be a shelf and no true minimum.", "top_above_the_reactants_eV": {"rev-vdW-DF2": 0.58, "r²SCAN+rVV10": 0.58, "optB88-vdW": 0.62, "RPBE": 0.82, "range": "0.24 eV, 37% of their mean size (0.04 eV without RPBE)"}, "reaction_energy_eV": {"rev-vdW-DF2": -0.25, "r²SCAN+rVV10": -0.34, "optB88-vdW": -0.24, "RPBE": -0.24, "range": "0.10 eV, 37% of their mean size (0.10 eV without RPBE)", "signs": "agree"}, "rates": {"about": "By transition-state theory, at kT/h over the highest in free energy of the top and the two sides, with no tunnelling, diffusion or count of equivalent paths. Where two fragments meet, a constant is per site, and is to be multiplied by both coverages. The adsorbate's atoms vibrate harmonically on a rigid slab, with imaginary modes and those under 50 cm⁻¹ raised to that, which understates the entropy of what is loosely bound.", "°C": [200, 300, 400], "forward": {"rev-vdW-DF2_zero_point_change_to_the_top_eV": -0.07, "rev-vdW-DF2_prefactor_over_the_top_at_300_°C_per_s": "1.6e+12", "log10_rate_constant_per_s": {"rev-vdW-DF2": [6.6, 7.6, 8.4], "r²SCAN+rVV10": [6.7, 7.7, 8.4], "optB88-vdW": [6.3, 7.4, 8.1], "RPBE": [4.2, 5.6, 6.6], "range": [2.5, 2.1, 1.8], "range_without_RPBE": [0.4, 0.3, 0.3]}}, "backward": {"rev-vdW-DF2_zero_point_change_to_the_top_eV": -0.04, "rev-vdW-DF2_prefactor_over_the_top_at_300_°C_per_s": "3.1e+11", "log10_rate_constant_per_s": {"rev-vdW-DF2": [2.9, 4.4, 5.5], "r²SCAN+rVV10": [2.1, 3.7, 4.9], "optB88-vdW": [2.7, 4.2, 5.3], "RPBE": [0.6, 2.5, 3.8], "range": [2.3, 1.9, 1.7], "range_without_RPBE": [0.8, 0.7, 0.6]}}}, "in_rev-vdW-DF2": {"apart": {"Pt(CH3)2(Cp)*": "Pt to 3 Pt; C to 1 Pt (×4)", "Pt(CH3)(Cp)*": "Pt to 3 Pt; C to 1 Pt (×4)", "CH3*": "C to 1 Pt"}, "along_the_path": {"before": {"eV_against_the_top_on_the_structures_mesh": -0.58, "parting_Pt1–C2_Å": 2.08, "bonded": "Pt to 3 Pt; C to 1 Pt (×4)"}, "top": {"eV_against_the_top_on_the_structures_mesh": 0.0, "parting_Pt1–C2_Å": 2.15, "bonded": "Pt to 3 Pt; C to 1 Pt (×5)"}, "after": {"eV_against_the_top_on_the_structures_mesh": -0.19, "parting_Pt1–C2_Å": 2.85, "bonded": "Pt to 3 Pt; C to 1 Pt (×5)"}}, "at_the_top": {"bonds_to_the_slab_Å": {"Pt1–Pt(s)": [2.5, 2.7, 2.92], "C2–Pt(s)": [2.5], "C10–Pt(s)": [2.12], "C12–Pt(s)": [2.2], "C14–Pt(s)": [2.22], "C18–Pt(s)": [2.1]}, "own_bonds_Å": {"Pt1–C2": 2.15, "Pt1–C6": 2.07, "C10–C12": 1.48, "C12–C14": 1.43, "Pt1–C16": 2.12, "C14–C16": 1.5, "C10–C18": 1.52, "C16–C18": 1.52}, "bader_charge_e": 0.23, "bader_charges_e": {"Pt1": 0.3, "C2": -0.18, "C6": -0.13, "C10": -0.04, "C12": -0.06, "C14": -0.05, "C16": -0.03, "C18": -0.05}, "work_function_eV": {"clean": 5.95, "with_it": 4.6}, "d_band_centre_of_the_bonded_atoms_when_clean_eV": -2.18, "largest_move_of_a_slab_atom_Å": 0.23, "wavenumbers_cm-1": "143i 58 83 107 121 130 140 157 178 231 241 252 311 393 405 432 511 551 586 623 721 727 730 745 783 826 846 876 904 919 948 969 990 1000 1048 1131 1163 1173 1215 1220 1307 1316 1333 1380 1384 1391 2709 2879 2912 2986 2988 2997 3020 3026 3068 3070 3099", "structure_Å": "Pt1 0.00 0.00 2.09; C2 -0.04 -2.09 2.59; H3 -1.02 -2.58 2.66; H4 0.77 -2.79 2.39; H5 0.20 -1.60 3.58; C6 0.66 1.60 3.23; H7 0.10 1.66 4.17; H8 0.54 2.54 2.66; H9 1.73 1.42 3.41; C10 -4.35 0.45 2.07; H11 -5.19 0.14 2.71; C12 -3.88 1.85 2.18; H13 -4.55 2.67 2.45; C14 -2.46 1.89 2.35; H15 -1.93 2.77 2.72; C16 -1.98 0.49 2.66; H17 -1.87 0.38 3.76; C18 -3.09 -0.40 2.12; H19 -3.20 -1.38 2.60; Pt(s) -0.41 1.12 -0.11; Pt(s) 2.13 -0.11 0.10; Pt(s) -0.12 -1.83 0.11; Pt(s) -5.21 0.41 0.14; Pt(s) -2.96 2.20 0.21; Pt(s) -2.70 -0.73 0.08"}}, "doubts": ["Some of these results are doubtful; see the notes after them."], "notes_on_the_results": {"doubts": ["Pt(CH3)2(Cp)* has a ring that lies on the slab, and holds its Pt by only one carbon, so it's well on the way to splitting.", "Pt(CH3)(Cp)* has a ring that lies on the slab, and holds its Pt by only one carbon, so it's well on the way to splitting."]}, "run_times": ["a search for a fragment's poses with the learned potential PET-MAD (95 atoms): 1,096 s on 16 vCPUs (AMD EPYC).", "a search for a step's saddles with the learned potential PET-MAD (95 atoms): 1,358 s on 16 vCPUs (AMD EPYC).", "rev-vdW-DF2 search for a saddle and its ends in our DFT code, with the learned potential PET-MAD choosing the steps, 2 runs (95 atoms): 1,614 to 1,646 s each on 16 vCPUs (Intel Xeon).", "rev-vdW-DF2 relaxation of a slab in our DFT code (76 atoms): 85 s on 16 vCPUs (Intel Xeon).", "rev-vdW-DF2 single point on a slab in our DFT code, with a search for lower electronic states, 3 runs (76 to 95 atoms): 26 to 573 s each on 16 vCPUs (AMD EPYC).", "r²SCAN+rVV10 single point on a slab in our DFT code, with a search for lower electronic states, 2 runs (76 to 95 atoms): 201 to 305 s each on 16 vCPUs (AMD EPYC).", "optB88-vdW single point on a slab in our DFT code, with a search for lower electronic states, 2 runs (76 to 95 atoms): 106 to 260 s each on 16 vCPUs (AMD EPYC, Intel Xeon).", "RPBE single point on a slab in our DFT code, with a search for lower electronic states, 2 runs (76 to 95 atoms): 88 to 97 s each on 16 vCPUs (Intel Xeon).", "searches for saddles and their ends with a learned potential, and not DFT (95 atoms): 18 s on one shared H100.", "rev-vdW-DF2 force constants of an adsorbate by finite differences in our DFT code, 4 runs (95 atoms): 681 to 1,531 s each on 16 vCPUs (AMD EPYC, Intel Xeon)."]}